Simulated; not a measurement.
{"material": "NiAl(110) on MgO(110) (rock salt structure)", "family": "metal films on oxides and halides", "design": {"metal": "NiAl(110)", "substrate": "MgO(110)"}, "interface": "NiAl(110) on MgO(110) (rock salt structure)", "metal_structure": "caesium chloride", "model": "A clean film on a clean face, at 0 K. It is strained to a common cell with at least six of its atoms to a layer, and never to a smaller one or a multiple of that, even where the two lattices match, so it usually meets the face at many different sites. The work of adhesion is the work to part them, or twice the metal's surface energy if that is less. The contact angle follows from it by the Young–Dupré equation.", "method": "r²SCAN+rVV10 with PAW at 450 eV, in the DFT code. The learned potential PET-MAD searched for the face's reconstruction and the film's placing, and DFT relaxed the lowest that it found, with the ceramic's lower half held and the film's outer layers rigid. There is no dipole correction. Each material's crystal and surface energy, and an insulator's band edges, were calculated once beforehand, and aren't among this design's timed runs.", "check_against_measurements": {"summary": "The work of adhesion was compared with published wetting, mostly read at second hand (Harding 1970, Ogino 1973, Li 1992, Gladkikh 2015, and others). Nearly all is of liquid drops, whose works were divided by 0.78, the median ratio of the liquids' measured tensions to the calculated surface energies. On 46 pairs, changes were 0.73 J/m² off, against 0.84 for predicting none, but changes of substrate alone were no better than predicting none, and Fe, Co and Ni on silica came out about 1 J/m² too low. So the least change is supported only for a change of metal. A single contact angle, fitted to all pairs, does better, at 0.60. Pairs that reacted in the laboratory were left out, though some are allowed here, such as Ti on MgO. The angle was not scored, and the height and the barrier are unchecked. Three pairs that were found later, on Y₂O₃ and BaTiO₃, were missed by 0.4 to 0.6 J/m², and leave those figures nearly as they are. Only 16 of the listed crystals were compared, so the rest are unchecked, as are films of Sb, Bi and compounds.", "properties": {"work of adhesion": {"bar": "missed, with an error in a change of 0.73 J/m² where at most 0.45 was allowed, and 73% of signs right where 80% were needed", "least_change_taken_as_resolved": "0.8 J/m²"}}, "failed": {"a work of adhesion's change between two substrates": "an error in a change of 0.68 J/m², against a bar of 0.45 and 0.60 for predicting no change"}}, "known_limit": "The work to part is the strained film's, while the metal's surface energy is the unstrained one. The contact angle, the cap on the work of adhesion and any interface energy therefore mix the two, and may be biased where the strain changes the film's area by over 5%, as it does in this cell. The size of that bias wasn't calculated.", "warnings": ["The film is perfectly ordered, and none of its elements is let gather at a face. Its contact angle is only formal."], "work_of_adhesion_J_per_m2": 2.02, "work_to_part_J_per_m2": 2.02, "work_to_part_before_sides_relax_J_per_m2": 2.64, "work_to_part_by_PET_MAD_J_per_m2": 1.63, "given_back_as_sides_relax_J_per_m2": {"film": 0.48, "ceramic": 0.13}, "contact_angle_degrees": 89, "metal_surface_energy_J_per_m2": 2.0, "ceramic_surface_energy_mean_of_both_faces_J_per_m2": 2.67, "first_layer_above_highest_ceramic_atom_angstrom": 2.12, "first_layer_to_nearest_ceramic_atom": {"Al–O": {"least_angstrom": 1.87, "mean_angstrom": 2.42, "film_atoms": 3, "film_atoms_near_the_least": 2, "near_means_within_angstrom": 0.35}, "Al–Mg": {"least_angstrom": 2.67, "mean_angstrom": 2.73, "film_atoms": 3, "film_atoms_near_the_least": 3, "near_means_within_angstrom": 0.35}, "Ni–O": {"least_angstrom": 2.22, "mean_angstrom": 2.84, "film_atoms": 3, "film_atoms_near_the_least": 1, "near_means_within_angstrom": 0.35}, "Ni–Mg": {"least_angstrom": 2.62, "mean_angstrom": 2.73, "film_atoms": 3, "film_atoms_near_the_least": 3, "near_means_within_angstrom": 0.35}}, "in_the_top_angstrom_of_a_cell_of_the_bare_face": "1 O and 1 Mg", "area_angstrom2": 37.3, "film_principal_strains": [0.0382, 0.0382], "angle_as_laid_between_film_shortest_in_plane_bond_and_face_shortest_repeat_degrees": 15.8, "k_mesh": [5, 4, 1], "electron_barrier_with_HSE06_edges_eV": 2.7, "ceramic_HSE06_gap_on_its_mesh_eV": 6.61, "barrier_range_over_the_middle_atoms_eV": 0.31, "barrier_definition": "The bulk's HSE06 conduction edge, lined up on the electrostatic potential at the slab's middle atoms, less the slab's r²SCAN+rVV10 Fermi level. The range is the span of those atoms' line-ups. That span is between single sites of a thin, relaxed slab, and isn't the mean's error. In 173 test designs the innermost atoms alone moved the mean by at most about 0.25 eV.", "bulk_HSE06_and_r2SCAN_edges_seconds_on_16_CPUs": 3, "crystals": ["NiAl is indexed in Pm-3m, with a = 2.857 Å, as DFT relaxed it. It started from the Crystallography Open Database's entry 9008802, which PET-MAD relaxed first."], "structure_relaxed_by_PET_MAD": {"cell_angstrom": [[2.966, 4.195, 0.0], [-5.933, 4.195, 0.0], [0.0, 0.0, 26.495]], "elements": ["O", "O", "O", "Mg", "Mg", "Mg", "O", "O", "O", "Mg", "Mg", "Mg", "O", "O", "O", "Mg", "Mg", "Mg", "O", "O", "O", "Mg", "Mg", "Mg", "O", "O", "O", "Mg", "Mg", "Mg", "O", "O", "O", "Mg", "Mg", "Mg", "Al", "Al", "Al", "Ni", "Ni", "Ni", "Al", "Al", "Al", "Ni", "Ni", "Ni", "Al", "Al", "Al", "Ni", "Ni", "Ni", "Al", "Al", "Al", "Ni", "Ni", "Ni"], "positions_angstrom": [[-2.969, 6.295, 5.5], [-0.003, 2.1, 5.5], [-2.969, 2.1, 5.5], [-2.969, 4.195, 5.569], [2.964, 4.195, 5.569], [-0.002, 4.195, 5.569], [-1.485, 4.196, 6.916], [-4.452, 4.196, 6.916], [1.481, 4.196, 6.916], [-1.484, 6.293, 6.87], [1.482, 2.097, 6.87], [-1.484, 2.097, 6.87], [-2.966, 6.293, 8.44], [-0.0, 2.098, 8.44], [-2.966, 2.098, 8.44], [-2.966, 4.195, 8.44], [0.0, 0.0, 8.44], [-0.0, 4.195, 8.44], [-1.48, 4.199, 9.925], [-4.452, 4.192, 9.924], [1.484, 4.196, 9.893], [-1.482, 6.293, 9.867], [1.484, 2.095, 9.891], [-1.481, 2.1, 9.891], [-2.981, 6.267, 11.394], [0.0, 2.098, 11.431], [0.016, 6.32, 11.395], [-2.965, 4.195, 11.462], [2.958, 4.209, 11.422], [0.01, 4.181, 11.423], [-1.429, 4.287, 12.892], [-4.5, 4.107, 12.889], [1.485, 4.196, 12.765], [-1.484, 6.294, 12.718], [1.503, 2.187, 12.85], [-1.503, 2.008, 12.852], [-2.966, 10.488, 15.247], [-7.056, 8.785, 14.738], [-1.842, 7.997, 14.736], [-3.353, 5.882, 15.184], [-4.448, 8.389, 14.962], [-5.542, 10.902, 15.184], [-3.979, 7.064, 17.05], [-4.925, 9.713, 17.048], [-5.935, 12.586, 16.949], [-2.418, 9.021, 17.008], [-6.487, 7.753, 17.009], [-7.417, 10.487, 16.964], [-2.968, 10.485, 18.975], [-6.924, 9.087, 18.975], [-1.98, 7.689, 18.975], [-3.463, 5.591, 18.975], [-4.452, 8.388, 18.975], [-5.44, 11.185, 18.975], [-3.957, 6.989, 20.995], [-4.946, 9.786, 20.995], [-5.935, 12.583, 20.995], [-2.474, 9.087, 20.995], [-6.429, 7.689, 20.995], [-7.418, 10.486, 20.995]]}, "structure_relaxed_by_DFT": {"cell_angstrom": [[2.966, 4.195, 0.0], [-5.933, 4.195, 0.0], [0.0, 0.0, 26.495]], "elements": ["O", "O", "O", "Mg", "Mg", "Mg", "O", "O", "O", "Mg", "Mg", "Mg", "O", "O", "O", "Mg", "Mg", "Mg", "O", "O", "O", "Mg", "Mg", "Mg", "O", "O", "O", "Mg", "Mg", "Mg", "O", "O", "O", "Mg", "Mg", "Mg", "Al", "Al", "Al", "Ni", "Ni", "Ni", "Al", "Al", "Al", "Ni", "Ni", "Ni", "Al", "Al", "Al", "Ni", "Ni", "Ni", "Al", "Al", "Al", "Ni", "Ni", "Ni"], "positions_angstrom": [[-2.969, 6.295, 5.5], [-0.003, 2.1, 5.5], [-2.969, 2.1, 5.5], [-2.969, 4.195, 5.569], [2.964, 4.195, 5.569], [-0.002, 4.195, 5.569], [-1.485, 4.196, 6.916], [-4.452, 4.196, 6.916], [1.481, 4.196, 6.916], [-1.484, 6.293, 6.87], [1.482, 2.097, 6.87], [-1.484, 2.097, 6.87], [-2.966, 6.293, 8.44], [0.0, 2.098, 8.44], [-2.966, 2.098, 8.44], [-2.966, 4.195, 8.44], [0.0, 0.0, 8.44], [0.0, 4.195, 8.44], [-1.48, 4.199, 9.919], [-4.452, 4.193, 9.919], [1.484, 4.196, 9.886], [-1.483, 6.294, 9.866], [1.481, 2.097, 9.888], [-1.481, 2.1, 9.888], [-2.978, 6.27, 11.382], [0.001, 2.099, 11.418], [0.013, 6.32, 11.382], [-2.965, 4.197, 11.449], [2.956, 4.21, 11.412], [0.013, 4.184, 11.412], [-1.432, 4.284, 12.873], [-4.498, 4.111, 12.875], [1.485, 4.198, 12.753], [-1.483, 6.294, 12.704], [1.511, 2.187, 12.834], [-1.508, 2.015, 12.834], [-2.963, 10.49, 15.238], [-7.103, 8.752, 14.712], [-1.784, 8.034, 14.709], [-3.332, 5.924, 15.177], [-4.443, 8.394, 14.97], [-5.557, 10.872, 15.179], [-3.994, 7.062, 17.037], [-4.914, 9.71, 17.033], [-5.936, 12.588, 16.903], [-2.418, 8.992, 16.976], [-6.491, 7.775, 16.989], [-7.415, 10.489, 16.947], [-2.972, 10.484, 18.938], [-6.927, 9.086, 18.938], [-1.983, 7.688, 18.938], [-3.466, 5.59, 18.938], [-4.455, 8.387, 18.938], [-5.444, 11.184, 18.938], [-3.961, 6.988, 20.958], [-4.95, 9.785, 20.958], [-5.938, 12.582, 20.958], [-2.478, 9.086, 20.958], [-6.433, 7.688, 20.958], [-7.422, 10.484, 20.958]]}, "run_times": ["search of a film's placings with PET-MAD (60 atoms): 51 s on 16 vCPUs (AMD EPYC).", "r²SCAN+rVV10 relaxation of a slab, 5 runs (24 to 60 atoms): 48 to 139 s each on 16 vCPUs (AMD EPYC).", "r²SCAN+rVV10 levels of a slab (60 atoms): 24 s on 16 vCPUs (AMD EPYC)."]}